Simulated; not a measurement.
{"formula": "CaNiPdO4", "space_group": "Imma", "property": "relaxed structure and formation energy", "method": {"name": "r²SCAN+U (U = 2.4 eV on Ni)", "program": "dft", "known_error": "On oxides and halides with a U in our tests, it missed measured formation enthalpies by 0.03 eV per atom and volumes by 1% on average. Its competing phases and elements may have used any of our builds. Put on one zero, their energies agreed within 0.13 meV per atom in nine of ten, but about one magnetic run in fifty ended in another state."}, "notes": ["A learned potential took the relaxation's first steps, and DFT finished it. No distortion of lower symmetry was looked for, except any that an order of spins or orbitals brings, so the crystal may be unstable against one.", "The hull is built from a list of measured and predicted phases of these elements, in the same method. Most of those were relaxed by a learned potential and then loosely by DFT, which in a few left the potential's cell as it was.", "The energies of the metals with a U, and of O₂, F₂ and Cl₂, each have a shift that is fitted to measured formation enthalpies.", "A label such as O1 counts that element's sites, in the structure's order.", "The formation energy is relative to fcc Ca, Ni's fitted energy, fcc Pd (ferromagnetic in r²SCAN, unlike the real metal; the moments lower that metal by about 10 meV per Pd atom) and O₂'s fitted energy.", "Our list of phases has no other structure of this formula, so none was compared.", "Its gap is called direct or indirect in the zone of the magnetic cell, which is twice as large as the crystal's primitive cell and folds its bands.", "In our tests on oxides of divalent Mn or Ni, the gap in r²SCAN with a U was mostly too narrow, by up to 1.8 eV.", "r²SCAN+U can choose the wrong magnetic order, or give one to a crystal that really has none."], "caution": "Some of these results are doubtful; see the notes after them.", "structure": {"cell": {"a": 6.092, "b": 6.129, "c": 9.197}, "sites": [["Ca", "4e", 0, 0.25, 0.6368], ["Ni", "4c", 0.25, 0.25, 0.25], ["Pd", "4a", 0, 0, 0], ["O", "8h", 0, 0.0265, 0.2183], ["O", "8i", 0.2149, 0.25, 0.0161]], "relaxed_in": "r²SCAN+U (U = 2.4 eV on Ni)", "before_relaxation": {"source": "a calculated one from the Alexandria database", "space_group": "Imma", "cell": {"a": 6.161, "b": 6.237, "c": 9.244}, "sites": [["Ca", "4e", 0, 0.25, 0.6382], ["Ni", "4c", 0.25, 0.25, 0.25], ["Pd", "4a", 0, 0, 0], ["O", "8h", 0, 0.028, 0.2206], ["O", "8i", 0.2151, 0.25, 0.0152]]}}, "values": {"formation_energy_eV_per_atom": -1.559, "energy_above_hull_meV_per_atom": 66, "band_gap_eV": 0.73, "gap_is_direct": true, "least_direct_gap_eV": 0.73, "density_g_per_cm3": 5.21, "volume_Å3_per_atom": 12.26, "magnetic_order": "antiferromagnetic", "kind_of_order_is_decided_in_this_method": true, "net_moment_μB_per_formula_unit": 0.0, "dimensions_of_bonding": 3, "is_polar": false, "nearest_neighbours_Å": {"Pd–O": 2.01, "Ni–O": 2.07, "Ca–O": 2.16}, "neighbours": {"Ca": "4 O (2 at 2.16 and 2 at 2.23 Å) [CaO₄ tetrahedron, angles 102 to 113°]", "Ni": "6 O (4 at 2.07 and 2 at 2.16 Å) [NiO₆ octahedron, angles 78 to 102°]", "Pd": "6 O (2 at 2.01 and 4 at 2.02 Å) [PdO₆ octahedron, angles 81 to 99°]", "O1": "1 Pd at 2.01 Å, 2 Ni at 2.07 Å and 1 Ca at 2.16 Å", "O2": "2 Pd at 2.02 Å, 1 Ni at 2.16 Å and 1 Ca at 2.23 Å"}, "shortest_distances_of_other_pairs_Å": {"Ni–Ni": 3.05, "Pd–Pd": 3.06, "Ni–Pd": 3.15, "Ca–Ni": 3.58, "Ca–Pd": 3.63, "Ca–Ca": 3.69}, "lowest_mixture_of_other_formulas": [{"formula": "CaPdO3", "space_group": "P2_1/m", "share_of_atoms": 0.714, "formation_energy_eV_per_atom": -1.781, "structure_is_by_analogy": true}, {"formula": "NiO", "space_group": "Fm-3m", "share_of_atoms": 0.286, "formation_energy_eV_per_atom": -1.234, "structure_is_from": "the Materials Project"}], "energy_above_that_mixture_meV_per_atom": 66}, "notes_on_the_results": {"notes": ["In a separate calculation of its elastic constants at 0 K, a strain lowered the structure's energy, so it came out mechanically unstable. These values are for it undistorted.", "Through its 4 O, Ca shares corners with 6 Ni and 6 Pd. Through its 6 O, Ni shares edges with 2 Ni and 4 Pd, and corners with 6 Ca. Through its 6 O, Pd shares edges with 4 Ni and 2 Pd, and corners with 6 Ca.", "Occupations of the d shells' natural orbitals, out of 1 for each spin, with U = 2.4 eV on Ni: Ni, majority 1.00 × 3, 0.99 × 2 and minority 1.00, 0.99 × 2, 0.17, 0.13."]}, "run_times": {"relaxation_and_ground_state": ["The learned potential PET-OMat, first guess at the structure, which DFT may not use (14 atoms): 8 s on 4 vCPUs (Intel Xeon).", "r²SCAN+U single point, 4 runs (14 atoms): from 10 s (5×5×5 k-mesh, light settings) to 34 s (5×5×5 k-mesh, spin-polarised, light settings) on 4 vCPUs, summing to 79 s.", "r²SCAN+U single point, 10 runs (spin-polarised): from 8 s (14 atoms, 5×5×5 k-mesh, light settings) to 30 s (28 atoms, 64 k-points, light settings) on 16 vCPUs (AMD EPYC), summing to 2.9 min.", "r²SCAN+U relaxation (14 atoms, 5×5×5 k-mesh, spin-polarised, 7 steps): 15 s on 16 vCPUs (AMD EPYC).", "r²SCAN+U single point with band energies, 2 runs (28 atoms, 108 k-points, spin-polarised): 33 s (bands at 22 k-points) and 2.1 min (bands at 91 k-points) on 16 vCPUs.", "Together these used 99 vCPU-minutes."]}}